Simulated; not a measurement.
{"formula": "LaSb3S6", "space_group": "P2_1/m", "property": "band gap under pressure", "method": {"name": "r²SCAN+rVV10, from cells of slightly less and more volume with the shape and atoms relaxed, at 0 K", "program": "dft", "known_error": "In our tests of r²SCAN on nine mostly stiff crystals without moments, the gap's dE/d ln V was on average 1.0 eV from the measured one and its dE/dP 7 meV per GPa, though a soft crystal's error per GPa can be many times that."}, "notes": ["Its molecules, chains or layers are only weakly bound to one another, so the modulus, and any slope per GPa, is rough.", "The slopes leave out spin–orbit coupling, which can change them.", "The remaining notes are on the crystal's structure and ground state.", "Without spin–orbit coupling, a narrow gap in r²SCAN+rVV10 of a compound of Sb, Te, Hg or Tl can be too wide as well as too narrow."], "values": {"gap_slope_with_pressure_meV_per_GPa": -93.0, "gap_slope_with_log_volume_eV": 2.81, "least_direct_gap_slope_with_log_volume_eV": 2.04, "hydrostatic_bulk_modulus_GPa": 30.3}, "structure": {"cell": {"a": 11.449, "b": 3.902, "c": 11.624, "beta": 100.1}, "sites": [["La", "2e", 0.1858, 0.25, 0.0255], ["Sb", "2e", 0.336, 0.25, 0.4172], ["Sb", "2e", 0.5838, 0.25, 0.1634], ["Sb", "2e", 0.9718, 0.25, 0.6979], ["S", "2e", 0.122, 0.25, 0.4484], ["S", "2e", 0.272, 0.25, 0.7894], ["S", "2e", 0.62, 0.25, 0.4417], ["S", "2e", 0.6176, 0.25, 0.96], ["S", "2e", 0.7873, 0.25, 0.7774], ["S", "2e", 0.9604, 0.25, 0.121]], "relaxed_in": "r²SCAN+rVV10", "starting_structure": "a calculated one from the Open Quantum Materials Database"}, "ground_state": {"method": "r²SCAN+rVV10", "program": "dft", "energy_above_hull_meV_per_atom": 4, "band_gap_eV": 1.11, "band_gap_with_spin_orbit_eV": 1.08, "magnetic_order": "none"}, "notes_on_the_results": {"notes": ["With 2% less and more volume (steps of 0.02 in ln V), and the shape and atoms relaxed, the pressure changes by +0.66 and −0.55 GPa, which is a bulk modulus of 30.3 GPa. Each 1% of volume changes a by 0.47%, b by 0.10% and c by 0.49%, and the angles too.", "The r²SCAN+rVV10 gap changes by −60 meV when squeezed and by +52 meV when stretched, so dE/d ln V is 2.81 eV and dE/dP is −93.0 meV per GPa.", "The least direct gap changes by −44 meV when squeezed and by +38 meV when stretched, so its dE/d ln V is 2.04 eV and its dE/dP is −67.6 meV per GPa."]}, "run_times": {"this_property": ["r²SCAN+rVV10 relaxation in a fixed cell, 7 runs (20 atoms, 90 k-points): from 27 s (4 steps) to 49 s (6 steps) on 16 vCPUs (AMD EPYC), summing to 4.6 min.", "r²SCAN+rVV10 single point with band energies, 3 runs (20 atoms, 20 k-points): from 11 s (bands at 32 k-points) to 15 s (bands at 36 k-points) on 16 vCPUs (AMD EPYC), summing to 39 s.", "Together these used 83 vCPU-minutes."]}}